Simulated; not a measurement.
{"formula": "CsTl2PBr6", "space_group": "R3m", "property": "Bader charges", "method": {"name": "r²SCAN+rVV10, with Bader's analysis of the density", "program": "our DFT code", "known_error": "In our tests on over 100 crystals, our DFT code's and VASP's mean charges of an element differed by 0.01 e in the median, and by about 0.3 e at most, in perchlorates, where our DFT code's match a calculation with all the electrons."}, "notes": ["Sites are numbered by element in the order of the structure's list, and are given only where an element's atoms differ by 0.05 e or more.", "A Bader charge is not an oxidation state: in a salt it's usually smaller, and in an alloy it also counts how the atoms share the space.", "Our own script averages the atoms' charges, and gives any maximum of the density on a bond between two like atoms of a non-metal or metalloid to those atoms.", "The values leave out spin–orbit coupling.", "The remaining notes are on the crystal's structure and ground state.", "Without spin–orbit coupling, the gap in r²SCAN+rVV10 of a halide of Tl or Pb is typically about 10% too narrow.", "With spin–orbit coupling a gap in r²SCAN+rVV10 is usually too narrow, so it needn't be nearer the real one than the gap without."], "caution": "The crystal's structure or ground state is in some doubt; see the notes after the results.", "values": {"mean_charges_e": {"Cs": 0.86, "Tl": 0.68, "P": 0.87, "Br": -0.51}, "charges_of_unlike_sites_e": {"Br1": -0.58, "Br2": -0.45}, "mean_basin_volumes_Å3": {"Cs": 38.4, "Tl": 33.5, "P": 14.6, "Br": 36.5}}, "structure": {"cell": {"a": 7.55, "c": 22.75}, "sites": [["Cs", "3a", 0, 0, 0], ["Tl", "3a", 0, 0, 0.2334], ["Tl", "3a", 0, 0, 0.7602], ["P", "3a", 0, 0, 0.4047], ["Br", "9b", 0.1682, 0.8318, 0.3277], ["Br", "9b", 0.1774, 0.8226, 0.1287]], "relaxed_in": "r²SCAN+rVV10", "starting_structure": "a calculated one from the Alexandria database"}, "ground_state": {"method": "r²SCAN+rVV10", "program": "our DFT code", "energy_above_hull_meV_per_atom": 92, "magnetic_order": "none"}, "notes_on_the_results": {"notes": ["The basins leave out 10% of the cell, where the density is under 0.001 electrons per bohr³.", "The remaining notes are on the crystal's structure and ground state.", "The crystal's relaxation began in space group R3 with 10 atoms in the primitive cell, and ended within 0.03 Å of the higher symmetry of space group R3m.", "The crystal's strongest bonds, judged by their lengths, formed layers before its relaxation, and now form a three-dimensional network."]}, "run_times": {"this_property": ["Our DFT code, r²SCAN+rVV10 single point with Bader charges (10 atoms, 100 k-points): 57 s on 4 vCPUs (Intel Xeon)."]}}